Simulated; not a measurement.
{"formula": "Yb", "space_group": "Fm-3m", "property": "sound speeds, the Debye temperature, and rough estimates of the thermal conductivity", "method": {"name": "Christoffel's equation for sound, starting from the crystal as relaxed in r²SCAN+rVV10", "program": "dft", "run_in": "r²SCAN+rVV10", "by_quantity": ["Debye temperature, longitudinal speed of sound, transverse speed of sound: r²SCAN+rVV10, from the elastic constants"], "in_general": "The elastic constants, from strained cells in the ground state's own method, give the speeds and the Debye temperature. Cahill's model gives the conductivity of a glass, and Slack's formula a rough one for the crystal, with no scattering calculated and the anharmonicity guessed from Poisson's ratio. In our test on 51 measured crystals, with r²SCAN's elastic constants, Slack's was typically off by a factor of 2.6, either way. The ground state's own program gives the stresses. Our own scripts fit the elastic constants to them, and apply the published formulas."}, "values": {"longitudinal_sound_speed_of_a_polycrystal_in_km/s": 2.11, "shear_sound_speed_of_a_polycrystal_in_km/s": 1.17, "Debye_mean_of_the_sound_speeds_in_km/s": 1.14, "highest_sound_speed_in_any_direction_in_km/s": 2.67, "lowest_sound_speed_in_any_direction_in_km/s": 0.52, "acoustic_impedance_of_a_polycrystal_in_MRayl": 17.8, "Debye_temperature_from_the_elastic_constants_in_K": 105, "least_lattice_thermal_conductivity_at_300_K_by_Cahill's_model_in_W/(m_K)": 0.23, "lattice_thermal_conductivity_at_300_K_by_Slack's_formula_in_W/(m_K)": null}, "structure": {"cell": {"a": 5.143}, "sites": [["Yb", "4a", 0, 0, 0]], "relaxed_in": "r²SCAN+rVV10", "starting_structure": "a measured one from the Crystallography Open Database"}, "notes_on_the_results": {"notes": ["Sound, from the elastic constants by the DFT code's r²SCAN+rVV10: in a polycrystal 2.11 km/s lengthwise and 1.17 in shear, from a bulk modulus of 22.2 GPa, a shear modulus of 11.5 GPa and a density of 8.45 g/cm³. Its acoustic impedance is 17.8 MRayl.", "The three waves' speeds in km/s are 1.83, 1.83 and 1.73 along a. Over all directions they range from 0.52 to 2.67.", "Debye temperature: 105 K, from a mean speed of 1.14 km/s, which is over the single crystal's directions and weights the slowest waves most.", "Cahill's model gives 0.23 W/(m K) at 300 K for the conductivity that its lattice would have as a glass, which is roughly the least that it could have.", "In r²SCAN+rVV10 it is a metal, whose electrons carry and scatter heat, so Slack's estimate is left out."]}, "run_times": {"this_calculation": ["r²SCAN+rVV10 relaxation in a fixed cell for the elastic constants, 2 runs (1 atom, 22×22×22 k-mesh, 1 step): 14 to 15 s each on 16 vCPUs (AMD EPYC)."]}}